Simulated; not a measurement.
{"step": "PCH3* → CH3* + P*", "face": "η₂-CuAl(001)", "about": "Part of a network of reactions for the thermal atomic layer deposition of CuAl on itself. The slab was cut from the crystal at rev-vdW-DF2's lattice (a = 12.064, b = 4.085, c = 6.914 Å), and is 11.3 Å thick, with its lowest 70% of atoms held and Al and Cu outermost. That cell is monoclinic, with β = 124.9°. In rev-vdW-DF2 it had the lowest surface energy of 43 endings of 6 low-index faces that aren't polar, each in its smallest cell, at chemical potentials midway between those of the film's equilibria with its two neighbouring solids. In rev-vdW-DF2's tests of this slab with Cl, CO and an adatom, a finer k-mesh than the energies' moved an energy of adsorption by up to 0.02 eV (1.6%), a wider cell (where the site was the same) by 0.01 eV (1.1%), and more held layers by 0.05 eV (3.6%), where the percentages are of those energies' mean size. The film is taken to be this form of the crystal, though it may grow in another, or be amorphous.", "method": "Plane-wave PAW DFT in our DFT code. rev-vdW-DF2 made the structures and vibrations, from starts that learned potentials proposed, and r²SCAN+rVV10, optB88-vdW and RPBE are single points on those structures. optB88-vdW is close kin to rev-vdW-DF2, so their agreement shows little, and RPBE has no dispersion, so it binds large fragments too weakly. A star marks what is adsorbed. Each fragment is alone in its cell on a clean face, where a film that grows is crowded and rough. Energies are electronic, with no zero-point energy unless they say so. The slab is Al60Cu55, with its lowest 80 atoms held, in a cell of 1.23 nm² by 27.5 Å, with a dipole correction. Its k-mesh is 2×2 shifted for structures and 3×3 shifted for energies, which are extrapolated from a Gaussian smearing of 0.2 eV. Each energy had a search for lower electronic states. rev-vdW-DF2's also tested for a magnet, and the other methods have spin only where it found one. Wavenumbers are with the slab held still, so by the reduced mass the stretch of a bond to one of its atoms is too low, by up to about half where that atom is much the lighter. Reactants and products are each at their lowest found, and apart, from runs that aren't among those timed here. Atoms count as bonded within 1.22 times the sum of their covalent radii plus 0.1 Å, and hollows of different stacking aren't told apart.", "search": "The learned potential PET-MAD began 18 scans and 40 guesses with the bonds half made, and refined the lowest, which it also tried at 24 other places. Another learned potential climbed from 32 copies of the lowest tops. DFT tried 2 of the lowest paths, and a lower one may exist. Moves between sites and conformers are taken to be faster than the step. One calculator jumped between all these structures, which is the likely cause of any warning on its trajectory's energy.", "known_errors": ["Against 15 barriers of small molecules on Ru, Rh, Ir and NiAl, derived from measurements (three are those of functionals that match molecular beams, one of them RPBE), the mean absolute error was 0.41 eV (46% of the mean size) in rev-vdW-DF2, 0.50 (55%) in r²SCAN+rVV10, 0.35 (39%) in optB88-vdW and 0.16 (18%) in RPBE. On average rev-vdW-DF2 put the 7 from the gas 0.56 eV (77%) too low, the 5 splittings on the surface 0.29 eV (31%) too low and the 3 recombinations 0.28 eV (22%) too high. In rev-vdW-DF2, 29 differences between them of over 0.2 eV (0.87 on average) were 58% off, and 86% had the right sign. So rev-vdW-DF2 missed our pass mark (0.2 eV and 25%, with differences under 50% off and 85% right in sign). RPBE met it. Trends between faces are barely tested. No measured case had a halogen, a precursor or a large ligand, or was on Mo or a silicide.", "A random 162 steps were searched again on PET-MAD alone, about three times as hard and from another seed. In rev-vdW-DF2 its top was over 0.1 eV lower (about 14% of a typical barrier) in 24, and that much higher in 11. Only 10 of the lower ones were converged saddles that lead to the products, and those were at most 0.5 eV lower.", "As a test of the program alone, VASP made r²SCAN+rVV10 single points on the same structures for 1099 steps of smaller fragments without spin. Its barriers differed from our DFT code's by a mean 0.004 eV (0.6% of their mean size), and by at most 0.03."], "outcome": "The top is a saddle that was converged on DFT's forces, with a negative curvature along its mode. DFT relaxations from its two sides gave the structures before and after it. Those could stop at 0.05 eV/Å, so either may be a shelf and no true minimum.", "top_above_the_reactants_eV": {"rev-vdW-DF2": 1.07, "r²SCAN+rVV10": 1.14, "optB88-vdW": 1.11, "RPBE": 1.23, "range": "0.16 eV, 14% of their mean size (0.07 eV without RPBE)"}, "reaction_energy_eV": {"rev-vdW-DF2": -0.65, "r²SCAN+rVV10": -0.67, "optB88-vdW": -0.7, "RPBE": -0.57, "range": "0.13 eV, 20% of their mean size (0.05 eV without RPBE)", "signs": "agree"}, "rates": {"about": "By transition-state theory, at kT/h over the highest in free energy of the top and the two sides, with no tunnelling, diffusion or count of equivalent paths. Where two fragments meet, a constant is per site, and is to be multiplied by both coverages. The adsorbate's atoms vibrate harmonically on a rigid slab, with imaginary modes and those under 50 cm⁻¹ raised to that, which understates the entropy of what is loosely bound.", "°C": [200, 300, 400], "forward": {"rev-vdW-DF2_zero_point_change_to_the_top_eV": -0.07, "rev-vdW-DF2_prefactor_over_the_top_at_300_°C_per_s": "6.1e+12", "log10_rate_constant_per_s": {"rev-vdW-DF2": [2.0, 3.9, 5.3], "r²SCAN+rVV10": [1.3, 3.4, 4.8], "optB88-vdW": [1.6, 3.6, 5.0], "RPBE": [0.3, 2.5, 4.1], "range": [1.7, 1.4, 1.2], "range_without_RPBE": [0.7, 0.5, 0.5]}}, "backward": {"rev-vdW-DF2_zero_point_change_to_the_top_eV": -0.02, "rev-vdW-DF2_prefactor_over_the_top_at_300_°C_per_s": "6.5e+12", "log10_rate_constant_per_s": {"rev-vdW-DF2": [-5.3, -2.1, 0.1], "r²SCAN+rVV10": [-6.2, -2.9, -0.5], "optB88-vdW": [-6.3, -3.0, -0.6], "RPBE": [-6.2, -2.8, -0.5], "range": [1.0, 0.9, 0.7], "range_without_RPBE": [1.0, 0.9, 0.7]}}}, "in_rev-vdW-DF2": {"apart": {"PCH3*": "P to 3 Al and 1 Cu", "CH3*": "C to 1 Al", "P*": "P to 3 Al and 2 Cu"}, "along_the_path": {"before": {"eV_against_the_top_on_the_structures_mesh": -0.93, "parting_C1–P5_Å": 1.88, "bonded": "P to 3 Al and 1 Cu"}, "top": {"eV_against_the_top_on_the_structures_mesh": 0.0, "parting_C1–P5_Å": 2.24, "bonded": "C to 1 Al; P to 3 Al and 2 Cu"}, "after": {"eV_against_the_top_on_the_structures_mesh": -1.23, "parting_C1–P5_Å": 3.3, "bonded": "C to 1 Al; P to 3 Al and 2 Cu"}}, "at_the_top": {"bonds_to_the_slab_Å": {"C1–Al(s)": [2.31], "P5–Cu(s)": [2.44, 2.52], "P5–Al(s)": [2.45, 2.48, 2.66]}, "own_bonds_Å": {"C1–H2": 1.11, "C1–H3": 1.1, "C1–H4": 1.09, "C1–P5": 2.24}, "bader_charge_e": -1.33, "bader_charges_e": {"C1": -0.46, "H2": 0.01, "H3": 0.04, "H4": 0.04, "P5": -0.95}, "work_function_eV": {"clean": 4.09, "with_it": 4.02}, "d_band_centre_of_the_bonded_atoms_when_clean_eV": -3.68, "largest_move_of_a_slab_atom_Å": 0.33, "wavenumbers_cm-1": "357i 61i 120 149 217 250 274 589 704 1133 1358 1382 2856 3008 3078", "structure_Å": "C1 0.00 0.00 2.29; H2 0.99 -0.43 2.04; H3 0.15 0.78 3.05; H4 -0.62 -0.83 2.65; P5 -1.68 1.00 1.19; Al(s) 0.46 0.54 0.09; Cu(s) -1.70 1.00 -1.33; Al(s) -3.17 2.78 -0.10; Cu(s) -0.64 2.88 0.03; Al(s) -2.87 -0.93 0.17"}}, "run_times": ["a search for a fragment's poses with the learned potential PET-MAD (120 atoms): 182 s on 16 vCPUs (AMD EPYC).", "a search for a step's saddles with the learned potential PET-MAD (120 atoms): 1,620 s on 16 vCPUs (AMD EPYC).", "rev-vdW-DF2 search for a saddle and its ends in our DFT code, with the learned potential PET-MAD choosing the steps (120 atoms): 984 s on 16 vCPUs (AMD EPYC).", "rev-vdW-DF2 relaxation of a slab in our DFT code (115 atoms): 109 s on 16 vCPUs (Intel Xeon).", "rev-vdW-DF2 single point on a slab in our DFT code, with a search for lower electronic states, 3 runs (115 to 120 atoms): 61 to 696 s each on 16 vCPUs (Intel Xeon).", "r²SCAN+rVV10 single point on a slab in our DFT code, with a search for lower electronic states, 2 runs (115 to 120 atoms): 171 to 204 s each on 16 vCPUs (AMD EPYC).", "optB88-vdW single point on a slab in our DFT code, with a search for lower electronic states, 2 runs (115 to 120 atoms): 82 to 266 s each on 16 vCPUs (AMD EPYC, Intel Xeon).", "RPBE single point on a slab in our DFT code, with a search for lower electronic states, 2 runs (115 to 120 atoms): 43 to 59 s each on 16 vCPUs (AMD EPYC, Intel Xeon).", "searches for saddles and their ends with a learned potential, and not DFT (120 atoms): 24 s on one shared H100.", "rev-vdW-DF2 force constants of an adsorbate by finite differences in our DFT code (120 atoms): 668 s on 16 vCPUs (AMD EPYC)."]}